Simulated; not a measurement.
{"formula": "BiZn2IrO8", "space_group": "Cmmm", "property": "plasma frequency and Fermi velocity", "method": {"name": "r²SCAN", "program": "The DFT code and BoltzTraP2 26.3.1", "known_error": "In our tests on 28 metals, its plasma frequencies missed the measured ones by 13% in the median and were mostly too high, most of all in the magnets Fe and FeSn, at 1.7 and 2.6 times the measured."}, "notes": ["BoltzTraP2 interpolated the bands from 616 irreducible k-points. The sums over the Fermi surface are at 300 K, without spin–orbit coupling. The plasma frequency is Drude's, unscreened. All electrons are taken to have one mean free path λ, which isn't calculated. Correlations that make electrons heavier are left out."], "caution": "Some of these results are doubtful; see the notes after them.", "structure": {"cell": {"a": 6.494, "b": 6.622, "c": 6.436}, "sites": [["Bi", "2a", 0, 0, 0], ["Zn", "4l", 0, 0.5, 0.249], ["Ir", "2d", 0, 0, 0.5], ["O", "4g", 0.3123, 0, 0], ["O", "4h", 0.2794, 0, 0.5], ["O", "8n", 0, 0.1942, 0.2752]], "relaxed_in": "r²SCAN", "starting_structure": "a calculated one from the Alexandria database"}, "values": {"plasma_frequency_eV": 1.11, "rms_fermi_velocity_1e5_m_per_s": 2.03, "resistivity_times_mean_free_path_1e-16_ohm_m2": 84.8, "lowest_plasma_frequency_eV": 0.75, "highest_plasma_frequency_eV": 1.36, "resistivity_times_mean_free_path_along_best_axis_1e-16_ohm_m2": 62.0, "resistivity_times_mean_free_path_along_worst_axis_1e-16_ohm_m2": 164}, "ground_state": {"method": "r²SCAN", "program": "dft", "energy_above_hull_meV_per_atom": 81, "magnetic_order": "none"}, "notes_on_the_results": {"notes": ["The plasma frequency is 1.36 eV along c, 1.14 along a and 0.75 along b, with a root mean square of 1.11. On their own k-mesh, these sums have 0.13 states per eV and atom at the Fermi level.", "The resistivity times λ is 62.0 × 10⁻¹⁶ Ω m² along c, 76.0 along a and 164 along b, with a harmonic mean of 84.8.", "In this method it has few carriers, whose number rests on a slight overlap of the bands, so these figures are only rough.", "The remaining notes are on the crystal's structure and ground state.", "The ground state's bands, in r²SCAN, touch or overlap only slightly, and that functional can close a real gap."]}, "run_times": {"this_property": ["r²SCAN single point with band energies, 5 runs (12 atoms, 288 k-points): from 7 s (bands at 228 k-points) to 16 s (bands at 616 k-points) on 16 vCPUs (AMD EPYC), summing to 60 s.", "BoltzTraP2, band interpolation and Boltzmann transport, 3 runs (12 atoms, 3 bands): from 3 s (93 irreducible k-points) to 4 s (616 irreducible k-points) on 4 vCPUs (AMD EPYC), summing to 10 s.", "Together these used 17 vCPU-minutes."]}}